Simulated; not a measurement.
{"formula": "C16H12Cl2HgN4O2", "space_group": "P-1", "property": "band gap under pressure", "method": {"name": "r²SCAN+rVV10, from cells of slightly less and more volume with the shape and atoms relaxed, at 0 K", "program": "dft", "known_error": "In our tests of r²SCAN on nine mostly stiff crystals without moments, the gap's dE/d ln V was on average 1.0 eV from the measured one and its dE/dP 7 meV per GPa, though a soft crystal's error per GPa can be many times that."}, "notes": ["Its molecules, chains or layers are only weakly bound to one another, so the modulus, and any slope per GPa, is rough.", "The slopes leave out spin–orbit coupling, which can change them.", "The remaining notes are on the crystal's structure and ground state.", "In a crystal of molecules, the gap in r²SCAN+rVV10 was typically 35 to 45% narrower than by G₀W₀ in our tests."], "caution": "The crystal's structure or ground state is in some doubt; see the notes after the results.", "structure": {"cell": {"a": 3.819, "b": 7.923, "c": 13.275, "alpha": 94.04, "beta": 92.89, "gamma": 98.09}, "sites": [["Hg", "1a", 0, 0, 0], ["C", "2i", 0.1228, 0.5167, 0.2327], ["C", "2i", 0.0763, 0.6661, 0.1898], ["C", "2i", 0.0576, 0.2036, 0.7537], ["C", "2i", -0.0389, 0.5054, 0.6671], ["C", "2i", 0.2406, 0.9383, 0.7429], ["C", "2i", 0.146, 0.2288, 0.6532], ["C", "2i", 0.0956, 0.3799, 0.6099], ["C", "2i", 0.3497, 0.9557, 0.6401], ["O", "2i", 0.494, 0.8458, 0.5924], ["N", "2i", 0.1052, 0.0541, 0.7958], ["N", "2i", 0.2856, 0.1021, 0.5999], ["H", "2i", -0.0816, 0.6228, 0.6344], ["H", "2i", 0.2291, 0.4173, 0.1889], ["H", "2i", 0.1431, 0.6855, 0.1128], ["H", "2i", 0.2836, 0.8219, 0.7771], ["H", "2i", 0.1687, 0.3968, 0.5331], ["H", "2i", 0.3651, 0.1218, 0.5272], ["Cl", "2i", 0.4575, 0.2335, 0.0389]], "relaxed_in": "r²SCAN+rVV10", "starting_structure": "a measured one from the Crystallography Open Database"}, "values": {"gap_slope_with_pressure_meV_per_GPa": -360, "gap_slope_with_log_volume_eV": 4.35, "least_direct_gap_slope_with_log_volume_eV": 2.06, "hydrostatic_bulk_modulus_GPa": 12.1}, "ground_state": {"method": "r²SCAN+rVV10", "program": "dft", "energy_above_hull_meV_per_atom": 230, "band_gap_eV": 2.16, "band_gap_with_spin_orbit_eV": 2.16, "magnetic_order": "none"}, "notes_on_the_results": {"notes": ["With 2% less and more volume (steps of 0.02 in ln V), and the shape and atoms relaxed, the pressure changes by +0.27 and −0.22 GPa, which is a bulk modulus of 12.1 GPa. Each 1% of volume changes a by 0.16%, b by 0.62% and c by 0.13%, and the angles too.", "The r²SCAN+rVV10 gap changes by −89 meV when squeezed and by +85 meV when stretched, so dE/d ln V is 4.35 eV and dE/dP is −360.1 meV per GPa.", "The least direct gap changes by −42 meV when squeezed and by +41 meV when stretched, so its dE/d ln V is 2.06 eV and its dE/dP is −170.9 meV per GPa.", "The remaining notes are on the crystal's structure and ground state.", "The crystal's relaxation moved far from the starting structure.", "Its volume ends 5% smaller and its cell's b ends 8% shorter than in the measured structure from which it began. The calculation leaves out thermal and zero-point expansion."]}, "run_times": {"this_property": ["r²SCAN+rVV10 relaxation in a fixed cell, 11 runs (37 atoms, 108 k-points): from 23 s (1 step) to 1.7 min (7 steps) on 16 vCPUs (Intel Xeon), summing to 13 min.", "r²SCAN+rVV10 single point with band energies, 3 runs (37 atoms, 24 k-points): from 14 s to 24 s (both of those: bands at 63 k-points) on 16 vCPUs (Intel Xeon), summing to 52 s.", "Together these used 3.6 vCPU-hours."]}}